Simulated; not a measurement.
{"formula": "Sc5CoAu4", "space_group": "P4/mmm", "property": "altermagnetism and spin splitting", "method": {"name": "r²SCAN", "program": "dft", "known_error": "Its classing of a given order agreed with a second analysis for all 137 antiferromagnets in our tests, so it is as sure as the calculated order and structure."}, "notes": ["The values leave out spin–orbit coupling.", "The remaining notes are on the crystal's structure and ground state.", "r²SCAN puts the magnetic metals Cr, Fe and Co too low in energy beside many of their compounds, so one that has been made can seem unstable, most of all where that element is among its competing phases.", "r²SCAN can give a metal moments that are too large, or that the real one lacks, and can choose the wrong order."], "structure": {"cell": {"a": 3.326, "c": 16.881}, "sites": [["Sc", "1a", 0, 0, 0], ["Sc", "2g", 0, 0, 0.2053], ["Sc", "2g", 0, 0, 0.4106], ["Co", "1d", 0.5, 0.5, 0.5], ["Au", "2h", 0.5, 0.5, 0.1027], ["Au", "2h", 0.5, 0.5, 0.3079]], "relaxed_in": "r²SCAN", "starting_structure": "a calculated one from the Alexandria database"}, "values": {"is_altermagnet": false, "largest_spin_moment_within_a_sphere_μB": 1.53}, "ground_state": {"method": "r²SCAN", "program": "dft", "energy_above_hull_meV_per_atom": 11, "magnetic_order": "antiferromagnetic"}, "notes_on_the_results": {"notes": ["In the calculated order, spins are parallel out to 16.63 Å, and opposed in all of the Co–Co pairs at 16.88 Å and in none at 16.96 Å. The real crystal's pattern can be another.", "It isn't an altermagnet, since a translation takes one spin's atoms to the other's, which makes the two spins' bands the same at every k-point. None of the orders that were searched is one."]}}